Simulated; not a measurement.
{"formula": "La6PdAg2", "space_group": "Amm2", "property": "electric field gradients and quadrupole couplings", "method": {"name": "r²SCAN", "program": "our DFT code", "known_error": "In our tests on 74 crystals, none a known magnet or with a U, 83 quadrupole couplings lay typically 10% from the measured ones, but small ones can be far off, and in four salts with nearly degenerate d orbitals Fe's Mössbauer splittings were mostly 1.6 to 3 times too large."}, "notes": ["The gradients are for atoms at rest. Vzz is the tensor's principal value of largest size. A coupling is the size of eQVzz/h, for the isotope's tabulated quadrupole moment Q (Stone, IAEA, INDC(NDS)-0833, 2021). A site's number counts its element's sites in the structure's order.", "The gradient at Pd is what is left of large parts that cancel. In our repeats of gradients over 0.3 × 10²¹ V/m² that passed our other checks, our DFT code's and VASP's sizes differed by over a quarter at 3 of 36 sites of Pd and 12 of 55 of Pt.", "The gradients are those of the magnetic state, whose order, uneven filling of the orbitals or slight distortion can give a site a gradient or an asymmetry that the structure's symmetry forbids. Where it makes a site's atoms differ, the largest is given. An NQR line leaves out the hyperfine field of that order, which would split it."], "caution": "Some of these results are doubtful; see the notes after them.", "values": {"sites": {"La1": {"Vzz_1e21_V_per_m2": 10.2, "asymmetry": 0.57, "Vzz_axis": "along c (towards a neighbouring Pd)", "isotope": "139La", "quadrupole_coupling_size_MHz": 50.6, "highest_NQR_line_MHz": 10.5}, "La2": {"Vzz_1e21_V_per_m2": -1.53, "asymmetry": 0.15, "Vzz_axis": "along b", "isotope": "139La", "quadrupole_coupling_size_MHz": 7.61, "highest_NQR_line_MHz": 1.63}, "La3": {"Vzz_1e21_V_per_m2": 9.82, "asymmetry": 0.61, "Vzz_axis": "at 74° to its shortest bond (to Ag)", "isotope": "139La", "quadrupole_coupling_size_MHz": 48.9, "highest_NQR_line_MHz": 10.1}, "La4": {"Vzz_1e21_V_per_m2": -1.81, "asymmetry": 0.63, "Vzz_axis": "along b", "isotope": "139La", "quadrupole_coupling_size_MHz": 9.01, "highest_NQR_line_MHz": 1.85}, "Pd": {"Vzz_1e21_V_per_m2": 11.7, "asymmetry": 0.22, "isotope": "105Pd", "quadrupole_coupling_size_MHz": 187, "highest_NQR_line_MHz": 55.7}, "Ag": {"Vzz_1e21_V_per_m2": -5.41, "asymmetry": 0.97}}}, "structure": {"cell": {"a": 3.988, "b": 15.681, "c": 8.788}, "sites": [["La", "2a", 0, 0, 0], ["La", "2b", 0.5, 0, 0.3371], ["La", "4d", 0, 0.2026, 0.3709], ["La", "4e", 0.5, 0.1251, 0.7019], ["Pd", "2a", 0, 0, 0.5927], ["Ag", "4e", 0.5, 0.1657, 0.0768]], "relaxed_in": "r²SCAN", "starting_structure": "a calculated one from the Alexandria database"}, "ground_state": {"method": "r²SCAN", "program": "our DFT code", "energy_above_hull_meV_per_atom": 37, "magnetic_order": "ferromagnetic", "kind_of_order_is_decided_in_this_method": false}, "notes_on_the_results": {"notes": ["At Pd and Ag, a coarser mesh of k-points may change the gradient by up to a quarter, or by 0.04 × 10²¹ V/m² where it is small.", "Where the asymmetry is near 1, Vzz's sign and axis say little.", "The remaining notes are on the crystal's structure and ground state.", "The crystal's relaxation began in space group P-62m with 9 atoms in the primitive cell, and didn't keep that symmetry.", "The magnetic order is undecided, since the lowest states are too close to rank with confidence. DFT often gives a metal weak moments that the real one lacks, so this one's may not be real."]}, "run_times": {"this_property": ["Our DFT code, r²SCAN single point with electric field gradients, 2 runs (9 atoms, spin-polarised): 2.2 min (660 k-points) and 3.1 min (1,440 k-points) on 16 vCPUs (AMD EPYC)."]}}